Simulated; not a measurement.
{"formula": "CaRhPd2In4", "space_group": "R-3m", "property": "Bader charges", "method": {"name": "r²SCAN, with Bader's analysis of the density", "program": "our DFT code", "known_error": "In our tests on over 100 crystals, our DFT code's and VASP's mean charges of an element differed by 0.01 e in the median, and by about 0.3 e at most, in perchlorates, where our DFT code's match a calculation with all the electrons."}, "notes": ["Sites are numbered by element in the order of the structure's list, and are given only where an element's atoms differ by 0.05 e or more.", "A Bader charge is not an oxidation state: in a salt it's usually smaller, and in an alloy it also counts how the atoms share the space.", "Our own script averages the atoms' charges, and gives any maximum of the density on a bond between two like atoms of a non-metal or metalloid to those atoms.", "Electrons between the atoms, as in an electride, count as an atom's unless the density has a maximum there."], "structure": {"cell": {"a": 4.501, "c": 28.987}, "sites": [["Ca", "3a", 0, 0, 0], ["Rh", "3b", 0, 0, 0.5], ["Pd", "6c", 0, 0, 0.2322], ["In", "6c", 0, 0, 0.1338], ["In", "6c", 0, 0, 0.4021]], "relaxed_in": "r²SCAN", "starting_structure": "a calculated one from the Alexandria database"}, "values": {"mean_charges_e": {"Ca": 1.4, "Rh": -0.72, "Pd": -0.76, "In": 0.21}, "charges_of_unlike_sites_e": {"In1": 0.58, "In2": -0.16}, "mean_basin_volumes_Å3": {"Ca": 16.4, "Rh": 18.4, "Pd": 22.0, "In": 22.7}}, "ground_state": {"method": "r²SCAN", "program": "our DFT code", "energy_above_hull_meV_per_atom": 97, "magnetic_order": "none"}, "run_times": {"this_property": ["Our DFT code, r²SCAN single point with Bader charges (8 atoms, 578 k-points): 39 s on 4 vCPUs (Intel Xeon)."]}}